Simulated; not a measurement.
{"formula": "Ti4Fe2O", "space_group": "Fd-3m", "property": "relaxed structure and formation energy", "method": {"name": "r²SCAN", "program": "dft", "known_error": "On magnetic metals in our tests, it missed measured formation enthalpies by 0.08 eV per atom and volumes by 2% on average. Its competing phases and elements may have used one too. Put on one zero, their energies agreed within 0.13 meV per atom in nine of ten, but about one magnetic run in fifty ended in another state."}, "notes": ["A learned potential took the relaxation's first steps, and DFT finished it. No distortion of lower symmetry was looked for, except any that an order of spins or orbitals brings, so the crystal may be unstable against one.", "The hull is built from a list of measured and predicted phases of these elements, in the same method. Most of those were relaxed by a learned potential and then loosely by DFT, which in a few left the potential's cell as it was.", "In our tests the cohesive energies of 22 transition metals missed by 0.4 eV per atom on average, and a compound carries its elements' errors in proportion.", "The states at the Fermi level are averaged over about 0.1 eV.", "A label such as Ti1 counts that element's sites, in the structure's order.", "Our list of phases has no other structure of this formula, so none was compared.", "r²SCAN can give a metal moments that are too large, or that the real one lacks, and can choose the wrong order."], "values": {"formation_energy_eV_per_atom": -0.957, "energy_above_hull_meV_per_atom": 25, "cohesive_energy_eV_per_atom": 5.37, "band_gap_eV": 0.0, "states_at_fermi_level_per_eV_per_atom": 0.39, "unenhanced_sommerfeld_coefficient_mJ_per_K2_per_mol_of_atoms": 0.92, "density_g_per_cm3": 5.85, "volume_Å3_per_atom": 12.94, "magnetic_order": "ferrimagnetic", "kind_of_order_is_decided_in_this_method": true, "net_moment_μB_per_formula_unit": 1.42, "dimensions_of_bonding": 3, "is_polar": false, "nearest_neighbours_Å": {"Ti–O": 2.12, "Ti–Fe": 2.45}, "neighbours": {"Ti1": "6 Fe at 2.45 Å and 6 Ti at 2.92 Å [icosahedron]", "Ti2": "2 O at 2.12 Å (141° apart), 4 Fe (2 at 2.67 and 2 at 2.92 Å) and 10 Ti (2 at 2.92, 4 at 2.99 and 4 at 3.00 Å)", "Fe": "9 Ti (3 at 2.45, 3 at 2.67 and 3 at 2.92 Å) and 3 Fe at 2.68 Å [icosahedron]", "O": "6 Ti at 2.12 Å [OTi₆ octahedron]"}, "lowest_mixture_of_other_formulas": [{"formula": "TiFe", "space_group": "Pm-3m", "share_of_atoms": 0.571, "formation_energy_eV_per_atom": -0.228, "structure_is_from": "the Materials Project"}, {"formula": "Ti2O", "space_group": "Pnnm", "share_of_atoms": 0.429, "formation_energy_eV_per_atom": -1.986, "structure_is_by_analogy": true}], "energy_above_that_mixture_meV_per_atom": 25}, "measured": ["Measured at an unlisted temperature: a = 11.282 Å (Stioui et al., Materials Research Bulletin, 1981; COD 1008252). The relaxed volume is 0.9% larger. In the measured cell, the relaxed fractional coordinates put every atom within 0.04 Å of its measured place.", "Measured: volume 12.82 Å³/atom (diffraction)."], "structure": {"origin_choice": 2, "cell": {"a": 11.317}, "sites": [["Ti", "16c", 0, 0, 0], ["Ti", "48f", 0.438, 0.125, 0.125], ["Fe", "32e", 0.2087, 0.2087, 0.2087], ["O", "16d", 0.5, 0.5, 0.5]], "relaxed_in": "r²SCAN", "before_relaxation": {"source": "a measured one from the Crystallography Open Database", "space_group": "Fd-3m", "origin_choice": 2, "cell": {"a": 11.282}, "sites": [["Ti", "16c", 0, 0, 0], ["Ti", "48f", 0.44, 0.125, 0.125], ["Fe", "32e", 0.207, 0.207, 0.207], ["O", "16d", 0.5, 0.5, 0.5]]}}, "notes_on_the_results": {"notes": ["The formation energy is relative to ω-Ti (lower in r²SCAN than its usual form), ferromagnetic bcc Fe and O₂ molecules.", "The relaxed crystal is itself among the listed phases, one from the Materials Project, and the Materials Project or the COD lists a sample in its space group."]}, "run_times": {"relaxation_and_ground_state": ["r²SCAN single point (28 atoms, 3×3×3 k-mesh, spin-polarised): 62 s on 4 vCPUs (AMD EPYC).", "r²SCAN single point, 3 runs (28 atoms, spin-polarised, light settings): from 30 s (5×5×5 k-mesh) to 35 s (128 k-points) on 16 vCPUs (AMD EPYC), summing to 98 s.", "r²SCAN relaxation, 2 runs (spin-polarised): 27 s (28 atoms, 5×5×5 k-mesh, 6 steps) and 3.1 min (56 atoms, 64 k-points, 5 steps) on 16 vCPUs (AMD EPYC).", "r²SCAN single point (28 atoms, 5×5×5 k-mesh, light settings): 16 s on 4 vCPUs (AMD EPYC).", "r²SCAN single point, 17 runs (spin-polarised): from 10 s (28 atoms, 5×5×5 k-mesh, light settings) to 7.2 min (56 atoms, 108 k-points) on 16 vCPUs, summing to 21 min.", "r²SCAN single point with band energies (28 atoms, 6×6×6 k-mesh, bands at 29 k-points, spin-polarised): 34 s on 16 vCPUs (AMD EPYC).", "Together these used 7.1 vCPU-hours."]}}